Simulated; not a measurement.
{"formula": "Ta4AlC3", "space_group": "P6_3/mmc", "property": "the optical frequencies, with the atoms that move in each", "method": {"name": "lattice dynamics at Γ, starting from the crystal as relaxed in HSE06+D3", "program": "our DFT code", "run_in": "HSE06+D3", "as_run": ["Our DFT code calculated the vibrations at Γ from displacements in HSE06+D3, for the relaxed crystal. No second code here has checked a metal's vibrations in a hybrid."], "in_general": "The harmonic frequencies at the zone centre of the primitive cell are calculated in the ground state's own method and magnetic order, for a metal or an insulator. They leave out the longitudinal shift, anharmonicity and the rest of the zone, so they can't show that a crystal is stable. Against 15 or more crystals' measurements, r²SCAN's and HSE06's highest frequency was typically 2 or 3% off, more if soft. Our DFT code gives the force constants, or VASP the forces on displaced atoms, from which our own scripts take them. The scripts impose the crystal's symmetry and the acoustic sum rule, and find the modes.", "caveats": ["Two forms have this group. This is α, of the Ti₄AlN₃ type, and β is calculated apart."]}, "notes": ["Our DFT code calculated the vibrations at Γ from displacements in HSE06+D3, for the relaxed crystal. No second code here has checked a metal's vibrations in a hybrid."], "structure": {"cell": {"a": 3.088, "c": 23.817}, "sites": [["Ta", "4e", 0, 0, 0.158], ["Ta", "4f", "1/3", "2/3", 0.0553], ["Al", "2c", "1/3", "2/3", 0.25], ["C", "2a", 0, 0, 0], ["C", "4f", "1/3", "2/3", 0.6082]], "relaxed_in": "HSE06+D3", "starting_structure": "a measured one from the Crystallography Open Database"}, "values": {"lowest_optical_vibration_at_Γ_in_cm⁻¹": 44, "highest_vibration_at_Γ_without_the_longitudinal_shift_in_cm⁻¹": 727}, "notes_on_the_results": {"notes": ["Optical vibrations at Γ in cm⁻¹, each with the element that has the largest share of its kinetic energy: 44 (×2, 95% Ta), 63 (95% Ta), 71 (×2, 91% Ta), 89 (×2, 97% Ta), 106 (91% Ta), 128 (×2, 93% Ta), 135 (×2, 96% Ta), 137 (×2, 99% Ta), 139 (98% Ta), 141 (×2, 100% Ta), 187 (95% Ta), 196 (×2, 90% Al), 196 (×2, 90% Al), 202 (100% Ta), 221 (98% Ta), 227 (100% Ta), 368 (92% Al), 369 (91% Al), 601 (×2, 97% C), 601 (×2, 97% C), 656 (95% C), 657 (95% C), 693 (×2, 98% C), 695 (97% C), 695 (×2, 98% C), 696 (98% C), 696 (×2, 97% C), 698 (×2, 97% C), 726 (100% C), 727 (100% C).", "Each element's frequency in cm⁻¹, if one of its atoms moved in every primitive cell, all in step, with the other atoms held, as a root mean square over sites and directions: Ta 161, Al 257 and C 666. That leaves out the forces between an atom and its own copies, the nearest 3.1 Å away, so an atom that moved alone could be far faster. The root mean square of all the frequencies at Γ, with the three acoustic ones as zero, is 433 cm⁻¹."]}, "run_times": {"this_calculation": ["Our DFT code, HSE06+D3 finite-difference Γ-point phonons with their ground state (16 atoms, 768 k-points): 9.3 h on 32 vCPUs (AMD EPYC).", "Our DFT code, r²SCAN+rVV10 single point with band energies (16 atoms, 338 k-points, bands at 116 k-points): 22 s on 16 vCPUs (Intel Xeon).", "Together these used 299 vCPU-hours."]}}